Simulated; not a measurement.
{"formula": "SbS2", "space_group": "P2_1", "property": "electric field gradients and quadrupole couplings", "method": {"name": "r²SCAN+rVV10", "program": "dft", "known_error": "In our tests on 74 crystals, 83 quadrupole couplings of various elements lay typically 10% from the measured ones, and within 25% four times in five, though small ones can be far off."}, "notes": ["The gradients are for atoms at rest. Vzz is the tensor's principal value of largest size. A coupling is the size of eQVzz/h, for the isotope's tabulated quadrupole moment Q (Stone, IAEA, INDC(NDS)-0833, 2021). A site's number counts its element's sites in the structure's order.", "Spin–orbit coupling is left out, which can move the gradients at and beside Sb. In our tests it moved some heavy elements' by next to nothing, and Bi's in Bi₂Se₃ by over half.", "The remaining notes are on the crystal's structure and ground state.", "The gap in r²SCAN+rVV10 is typically 20 to 30% too narrow, by our tests."], "caution": "Some of these results are doubtful; see the notes after them.", "values": {"sites": {"Sb1": {"Vzz_1e21_V_per_m2": -21.6, "asymmetry": 0.15, "Vzz_axis": "at 28° to its shortest bond (to S)", "isotope": "121Sb", "quadrupole_coupling_size_MHz": 283, "highest_NQR_line_MHz": 84.5}, "Sb2": {"Vzz_1e21_V_per_m2": -21.5, "asymmetry": 0.09, "Vzz_axis": "at 37° to its shortest bond (to S)", "isotope": "121Sb", "quadrupole_coupling_size_MHz": 283, "highest_NQR_line_MHz": 84.7}, "Sb3": {"Vzz_1e21_V_per_m2": -23.1, "asymmetry": 0.03, "Vzz_axis": "at 27° to its shortest bond (to S)", "isotope": "121Sb", "quadrupole_coupling_size_MHz": 303, "highest_NQR_line_MHz": 90.9}, "Sb4": {"Vzz_1e21_V_per_m2": -21.7, "asymmetry": 0.24, "Vzz_axis": "at 37° to its shortest bond (to S)", "isotope": "121Sb", "quadrupole_coupling_size_MHz": 286, "highest_NQR_line_MHz": 84.7}, "S1": {"Vzz_1e21_V_per_m2": -9.89, "asymmetry": 0.73, "isotope": "33S", "quadrupole_coupling_size_MHz": 16.6, "highest_NQR_line_MHz": 9.01}, "S2": {"Vzz_1e21_V_per_m2": -10.9, "asymmetry": 0.88, "isotope": "33S", "quadrupole_coupling_size_MHz": 18.3, "highest_NQR_line_MHz": 10.3}, "S3": {"Vzz_1e21_V_per_m2": 21.3, "asymmetry": 0.63, "isotope": "33S", "quadrupole_coupling_size_MHz": 35.8, "highest_NQR_line_MHz": 19.0}, "S4": {"Vzz_1e21_V_per_m2": 22.2, "asymmetry": 0.6, "isotope": "33S", "quadrupole_coupling_size_MHz": 37.3, "highest_NQR_line_MHz": 19.7}, "S5": {"Vzz_1e21_V_per_m2": -10.3, "asymmetry": 0.81, "isotope": "33S", "quadrupole_coupling_size_MHz": 17.3, "highest_NQR_line_MHz": 9.56}, "S6": {"Vzz_1e21_V_per_m2": -10.1, "asymmetry": 0.78, "isotope": "33S", "quadrupole_coupling_size_MHz": 17.0, "highest_NQR_line_MHz": 9.31}, "S7": {"Vzz_1e21_V_per_m2": 20.8, "asymmetry": 0.68, "isotope": "33S", "quadrupole_coupling_size_MHz": 34.9, "highest_NQR_line_MHz": 18.8}, "S8": {"Vzz_1e21_V_per_m2": 20.0, "asymmetry": 0.66, "isotope": "33S", "quadrupole_coupling_size_MHz": 33.6, "highest_NQR_line_MHz": 17.9}}}, "structure": {"cell": {"a": 7.214, "b": 10.329, "c": 8.07, "beta": 106.3}, "sites": [["Sb", "2a", 0.0103, 0, 0.131], ["Sb", "2a", 0.087, 0.0069, 0.6484], ["Sb", "2a", 0.3257, 0.763, 0.4566], ["Sb", "2a", 0.3993, 0.7649, 0.9697], ["S", "2a", 0.0726, 0.7692, 0.628], ["S", "2a", 0.0757, 0.7683, 0.1576], ["S", "2a", 0.2363, 0.4683, 0.1707], ["S", "2a", 0.2517, 0.4816, 0.7022], ["S", "2a", 0.3271, 0.998, 0.9471], ["S", "2a", 0.3293, -0.0002, 0.4702], ["S", "2a", 0.346, 0.2834, 0.1983], ["S", "2a", 0.3624, 0.2969, 0.7269]], "relaxed_in": "r²SCAN+rVV10", "starting_structure": "a guess, made by putting other elements into another crystal's structure, and relaxing or resizing it with learned potentials"}, "ground_state": {"method": "r²SCAN+rVV10", "program": "dft", "energy_above_hull_meV_per_atom": 21, "magnetic_order": "none"}, "notes_on_the_results": {"notes": ["By Löwdin's projections, Sb1's p orbital along the axis of Vzz holds 0.90 electrons, and the two across it 0.75 each on average; Sb3's p orbital along the axis of Vzz holds 0.91 electrons, and the two across it 0.74 each on average; Sb4's p orbital along the axis of Vzz holds 0.93 electrons, and the two across it 0.75 each on average. These counts move charge from anions to cations, so they compare only between sites with like neighbours, and to about 0.03 electron. In our tests an imbalance of under 0.2 electron followed the gradient poorly.", "Where the asymmetry is near 1, Vzz's sign and axis say little.", "The remaining notes are on the crystal's structure and ground state.", "Another structure of this formula, one built by analogy with a form of BiS₂, in space group C2/m, whose strongest bonds, judged by their lengths, form layers, lies 14 meV per atom below the crystal."]}, "run_times": {"this_property": ["r²SCAN+rVV10 single point with electric field gradients (24 atoms, 72 k-points): 29 s on 16 vCPUs (AMD EPYC).", "r²SCAN+rVV10 single point (24 atoms, 72 k-points): 33 s on 16 vCPUs (AMD EPYC).", "Together these used 17 vCPU-minutes."]}}